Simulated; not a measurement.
{"formula": "Rb2PuCl5", "space_group": "Pnma", "property": "magnetic ground state among collinear orders", "method": {"name": "r²SCAN+U (U = 1 eV on Pu)", "program": "dft", "known_error": "Our tests don't give its error for the magnetic order of a compound of Np or Pu, and it can choose the wrong order, or give one to a crystal that really has none."}, "notes": ["The moments are spins alone, and a site's is that within a sphere whose radius is about 0.4 of its atom's shortest bond.", "The values with spin–orbit coupling rest on a further run, with no atom moved and the spins started along c. All the others leave it out. A small change in an actinide's spin doesn't show that the coupling matters little.", "The moments on plutonium are the spins alone, without the orbital moment, which opposes the spin and is usually as large or larger. The real moments on plutonium, and their order, may be quite different, or they may vanish. With five 5f electrons plutonium's real moment is about 1 μB at most, and with six it is zero, so a larger spin here doesn't mean a larger real moment.", "With spin–orbit coupling a gap in r²SCAN+U is usually too narrow, so it needn't be nearer the real one than the gap without."], "caution": "Some of these results are doubtful; see the notes after them.", "structure": {"cell": {"a": 13.132, "b": 8.994, "c": 8.18}, "sites": [["Rb", "8d", 0.1692, 0.0066, 0.0603], ["Pu", "4c", 0.0028, 0.25, 0.5654], ["Cl", "4c", 0.0102, 0.25, 0.9081], ["Cl", "4c", 0.1794, 0.25, 0.3855], ["Cl", "4c", 0.3009, 0.25, 0.8473], ["Cl", "8d", 0.0714, 0.5403, 0.6651]], "relaxed_in": "r²SCAN+U (U = 1 eV on Pu)", "starting_structure": "a measured one from the Crystallography Open Database"}, "values": {"magnetic_order": "ferromagnetic", "kind_of_order_is_decided_in_this_method": false, "net_moment_μB_per_formula_unit": 5.0, "magnetisation_T": 0.24, "site_moments_μB": {"Pu": 4.73}, "with_spin_orbit": {"sizes_of_spin_moments_μB": {"Pu": 4.58}, "net_spin_moment_μB_per_formula_unit": 4.86}, "without_it_on_the_same_k_points": {"sizes_of_spin_moments_μB": {"Pu": 4.73}, "net_spin_moment_μB_per_formula_unit": 5.0}, "list_of_orders": [{"order": "parallel spins", "energy_meV_per_magnetic_atom": 0}, {"order": "spins opposed in none of the Pu–Pu pairs at 4.62 Å and half at 7.23 Å", "energy_meV_per_magnetic_atom": 0.0}, {"order": "spins opposed in none of the Pu–Pu pairs at 4.62 Å and all at 7.23 Å", "energy_meV_per_magnetic_atom": 0.1}, {"order": "spins opposed in half of the Pu–Pu pairs at 4.62 Å and none at 7.23 Å", "energy_meV_per_magnetic_atom": 0.2}, {"order": "spins opposed in all of the Pu–Pu pairs at 4.62 Å and none at 7.23 Å", "energy_meV_per_magnetic_atom": 0.4}]}, "ground_state": {"method": "r²SCAN+U", "program": "dft", "energy_above_hull_meV_per_atom": 0}, "notes_on_the_results": {"notes": ["By their coarse meshes of k-points, the list's energies can be several meV off.", "The lowest orders that were compared lie within 1 meV per magnetic atom of each other, so in this method the crystal would order only below about 10 K, if at all, unless other pairs of spins couple more strongly.", "The crystal's relaxation moved far from the starting structure.", "The magnetic order is undecided, since the lowest states are too close to rank with confidence. One of them has opposed spins and no net moment, and the values are for another.", "This is the lowest state found from nine collinear starts. The list's distances and energies, per Pu, are from rougher runs with fewer k-points, on the structure relaxed from parallel spins. In the rougher runs, an opposed order at +0.5 meV per Pu has a gap in r²SCAN+U that is 0.10 eV wider than parallel spins'. The list leaves out further states, from +0.2 up.", "The electrons with a U may settle in several states, and this is the lowest that a search found in this cell.", "The ground state's band edges weren't searched for again with spin–orbit coupling, so its gap with that may be too wide."]}}